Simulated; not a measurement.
{"formula": "AgNiSe2", "space_group": "R-3m", "property": "magnetic moments under pressure", "method": {"name": "r²SCAN, from cells of slightly less and more volume with the shape and atoms relaxed, at 0 K", "program": "dft", "known_error": "In our tests of r²SCAN on three strongly magnetic metals, the net moment's fall with pressure was within 12% of the measured one in two of them, but three times too small in YFe₂, and in 29 crystals whose d ln m/d ln V was 1 or more, another meta-GGA found no magnetic order in half, and typically differed by a factor of two in the rest."}, "notes": ["The remaining notes are on the crystal's structure and ground state.", "Without a U, r²SCAN can turn an insulating sulfide or selenide with moments into a metal, as r²SCAN did GaV₄S₈ in our tests, though most such metals had no gap in HSE06 either.", "r²SCAN can give a metal moments that are too large, or that the real one lacks, and can choose the wrong order."], "structure": {"cell": {"a": 3.601, "c": 19.53}, "sites": [["Ag", "3a", 0, 0, 0], ["Ni", "3b", 0, 0, 0.5], ["Se", "6c", 0, 0, 0.2349]], "relaxed_in": "r²SCAN", "starting_structure": "a calculated one from the Alexandria database"}, "values": {"log_moment_slope_with_log_volume": 1.53, "hydrostatic_bulk_modulus_GPa": 82.5}, "ground_state": {"method": "r²SCAN", "program": "dft", "energy_above_hull_meV_per_atom": 49, "magnetic_order": "ferromagnetic"}, "notes_on_the_results": {"notes": ["With 2% less and more volume (steps of 0.02 in ln V), and the shape and atoms relaxed, in the same magnetic order, the pressure changes by +1.72 and −1.58 GPa, which is a bulk modulus of 82.5 GPa. Each 1% of volume changes a by 0.33% and c by 0.34%.", "The integral of the spin density's size, which is 0.30 μB per atom, changes by −3.31% when squeezed and by +2.83% when stretched, so d ln m/d ln V is 1.53. The net moment changes by −0.024 and +0.018 μB per formula unit."]}, "run_times": {"this_property": ["r²SCAN relaxation in a fixed cell, 5 runs (4 atoms, 2,916 k-points, spin-polarised): from 16 s (1 step) to 31 s (3 steps) on 16 vCPUs (Intel Xeon), summing to 1.9 min."]}}